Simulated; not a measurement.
{"formula": "Ca6In5Ga", "space_group": "Cmmm", "property": "electric field gradients and quadrupole couplings", "method": {"name": "r²SCAN", "program": "dft", "known_error": "In our tests on 74 crystals, 83 quadrupole couplings of various elements lay typically 10% from the measured ones, and within 25% four times in five, though small ones can be far off."}, "notes": ["The gradients are for atoms at rest. Vzz is the tensor's principal value of largest size. A coupling is the size of eQVzz/h, for the isotope's tabulated quadrupole moment Q (Stone, IAEA, INDC(NDS)-0833, 2021). A site's number counts its element's sites in the structure's order.", "Spin–orbit coupling is left out, which can move the gradients at and beside In. In our tests it moved some heavy elements' by next to nothing, and Bi's in Bi₂Se₃ by over half."], "caution": "Some of these results are doubtful; see the notes after them.", "values": {"sites": {"Ca1": {"Vzz_1e21_V_per_m2": null}, "Ca2": {"Vzz_1e21_V_per_m2": null}, "In1": {"Vzz_1e21_V_per_m2": 1.28, "asymmetry": 0.79, "isotope": "115In", "quadrupole_coupling_size_MHz": 23.9, "highest_NQR_line_MHz": 3.78}, "In2": {"Vzz_1e21_V_per_m2": 0.51, "asymmetry": 0.37, "isotope": "115In", "quadrupole_coupling_size_MHz": 9.44, "highest_NQR_line_MHz": 1.56}, "In3": {"Vzz_1e21_V_per_m2": 0.52, "asymmetry": 0.65, "isotope": "115In", "quadrupole_coupling_size_MHz": 9.78, "highest_NQR_line_MHz": 1.57}, "Ga": {"Vzz_1e21_V_per_m2": 0.68, "asymmetry": 0.12, "Vzz_axis": "along c", "isotope": "69Ga", "quadrupole_coupling_size_MHz": 2.83, "highest_NQR_line_MHz": 1.42}}}, "structure": {"cell": {"a": 5.382, "b": 16.154, "c": 7.618}, "sites": [["Ca", "4k", 0, 0, 0.2582], ["Ca", "8n", 0, 0.3373, 0.2531], ["In", "2b", 0.5, 0, 0], ["In", "4i", 0, 0.1683, 0], ["In", "4j", 0, 0.1702, 0.5], ["Ga", "2c", 0.5, 0, 0.5]], "relaxed_in": "r²SCAN", "starting_structure": "a calculated one from the Alexandria database"}, "ground_state": {"method": "r²SCAN", "program": "dft", "energy_above_hull_meV_per_atom": 21, "magnetic_order": "none"}, "notes_on_the_results": {"notes": ["In 10²¹ V/m², Vzz comes out as +0.17 (asymmetry 0.32) at Ca1 and −0.18 (asymmetry 0.09) at Ca2. That isn't given as a value, since it changes much with the k-points.", "At Ga, a coarser mesh of k-points changes the gradient by 5%.", "By Löwdin's projections, Ga's p orbital along the axis of Vzz holds 0.77 electrons, and the two across it 0.79 each on average. These counts move charge from anions to cations, so they compare only between sites with like neighbours, and to about 0.03 electron. In our tests an imbalance of under 0.2 electron followed the gradient poorly.", "At In1, In2 and In3, a coarser mesh of k-points may change the gradient by up to a quarter, or by 0.04 × 10²¹ V/m² where it is small."]}, "run_times": {"this_property": ["r²SCAN single point with electric field gradients, 2 runs (12 atoms): 9 s (270 k-points) and 16 s (560 k-points) on 16 vCPUs (AMD EPYC).", "r²SCAN single point (12 atoms, 270 k-points): 14 s on 16 vCPUs (AMD EPYC).", "Together these used 10 vCPU-minutes."]}}